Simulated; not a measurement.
{"formula": "La3AlSe6", "space_group": "Cmc2_1", "property": "orbital make-up of the electronic states", "method": {"name": "r²SCAN+rVV10, with Löwdin's projections of the states", "program": "our DFT code", "known_error": "In our tests on 61 crystals, our DFT code and VASP agreed within 0.05 eV on a centre and 1 point on a share nine times in ten, but another choice of orbitals often changes a share by 10 to 60% of itself, and typically moves a centre by 0.1 eV, or by 0.3 for an early metal's d and 0.7 for a metal's p."}, "notes": ["Our DFT code projects the states on free atoms' orbitals, made orthogonal by Löwdin's method, and our own script averages over energy, so counts and shares are approximate.", "A shell's centre is the mean energy of the middle 80% of its filled states, over all its element's atoms, and its marks are the means around their 10% and 90% points. Its count includes its share of the bonds, so a formally empty shell has one too.", "Energies are from the valence-band top, and states are counted down to −12 eV, or −17 for La 5d, Al 3p and Se 4p. A shell may have gaps between its marks, so its centre is a mean and needn't be a level. Weight in a distant band can pull a mark far out, and the centre too.", "The shares of the highest filled and the lowest empty state are means over any states that are degenerate with them. Those within 0.3 eV can differ, since a flatter band nearby can outweigh that state.", "The rest of the states lies in shells that aren't named, such as most elements' outer s, or in no orbital, as between the atoms. Most metals' empty p shells aren't projected on, so their neighbours' counts and shares take in part of that weight.", "The d shell of La is wide enough to take in part of the neighbours' states, so its weight in the filled states can be too high.", "The f shell of La is empty in the free atom, so its count is mixed in from other states, and its weight in the filled states depends much on the projection.", "r²SCAN puts the empty f levels of La too low, so their share of the lowest empty states can be too high.", "These states are calculated without spin–orbit coupling, which would split Se 4p.", "The remaining notes are on the crystal's structure and ground state.", "The gap in r²SCAN+rVV10 is typically 20 to 30% too narrow, by our tests."], "values": {"filled_shells": {"La 5d": {"electrons_per_atom": 1.7, "centre_eV": null, "lower_mark_eV": null, "upper_mark_eV": -0.8}, "La 4f": {"electrons_per_atom": 0.2, "centre_eV": -1.09, "lower_mark_eV": -3.6, "upper_mark_eV": -0.3}, "Al 3p": {"electrons_per_atom": 1.7, "centre_eV": null, "lower_mark_eV": null, "upper_mark_eV": -1.8}, "Se 4p": {"electrons_per_atom": 4.7, "centre_eV": -1.76, "lower_mark_eV": -3.5, "upper_mark_eV": -0.5}}, "shares_within_0.3_eV_of_the_valence_band_top_percent": {"Se 4p": 85, "La 5d": 8, "La 4f": 5, "the rest": 2}, "shares_within_0.3_eV_of_the_conduction_band_bottom_percent": {"La 5d": 65, "La 4f": 16, "Se 4p": 6, "Al 3p": 3, "the rest": 10}, "shares_of_the_highest_filled_state_percent": {"Se 4p": 84, "La 5d": 8, "La 4f": 6, "the rest": 2}, "shares_of_the_lowest_empty_state_percent": {"La 5d": 75, "La 4f": 9, "Se 4p": 5, "Al 3p": 2, "the rest": 9}}, "structure": {"cell": {"a": 11.627, "b": 14.387, "c": 6.975}, "sites": [["La", "4a", 0, 0.1023, 0], ["La", "8b", 0.1838, 0.3998, 0.0842], ["Al", "4a", 0, 0.3016, 0.6285], ["Se", "4a", 0, 0.2821, 0.2888], ["Se", "4a", 0, 0.4577, 0.7604], ["Se", "8b", 0.1613, 0.0272, 0.2925], ["Se", "8b", 0.163, 0.2379, 0.79]], "relaxed_in": "r²SCAN+rVV10", "starting_structure": "a calculated one from the Alexandria database"}, "ground_state": {"method": "r²SCAN+rVV10", "program": "our DFT code", "energy_above_hull_meV_per_atom": 24, "magnetic_order": "none"}, "notes_on_the_results": {"notes": ["Part of La 5d lies far down, among the s bands, which pull its lower mark down to −10.7 eV, and can pull its centre too, which comes out at −2.76 eV, so neither is given as a value.", "Part of Al 3p lies far down, among the s bands, which pull its lower mark down to −12.2 eV, and can pull its centre too, which comes out at −5.65 eV, so neither is given as a value."]}, "run_times": {"this_property": ["Our DFT code, r²SCAN+rVV10 single point with density of states (20 atoms, 36 k-points, 288-point k-mesh for the density of states): 1.9 min on 16 vCPUs (AMD EPYC)."]}}